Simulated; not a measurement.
{"formula": "Ba4Si23", "space_group": "Pm-3n", "property": "a calculation that gave no result", "of": {"calculation": "the Boltzmann equation for a metal", "settings": {"spin-orbit": false, "functional": "r2SCAN"}}, "method": {"name": "An attempt at harmonic phonons and their coupling to the electrons by linear response in r²SCAN, without spin–orbit coupling, and then at the Boltzmann equation", "program": "dft"}, "notes": ["The remaining notes are on the crystal's structure and ground state.", "The measured crystal that matches it was made under high pressure, and may be only metastable at normal pressure."], "structure": {"cell": {"a": 10.354}, "sites": [["Ba", "2a", 0, 0, 0], ["Ba", "6c", 0.25, 0, 0.5], ["Si", "6d", 0.25, 0.5, 0], ["Si", "16i", 0.1854, 0.1854, 0.1854], ["Si", "24k", 0, 0.1211, 0.3065]], "relaxed_in": "r²SCAN", "starting_structure": "a measured one from the Crystallography Open Database"}, "ground_state": {"method": "r²SCAN", "program": "dft", "energy_above_hull_meV_per_atom": 71, "magnetic_order": "none"}, "notes_on_the_results": {"notes": ["No value is given. The calculation needed more memory than a run is given here."]}, "run_times": {"this_calculation": ["r²SCAN single point (54 atoms, 3×3×3 k-mesh): 24 s on 4 vCPUs (Intel Xeon 6975P-C).", "r²SCAN single point (54 atoms, 5×5×5 k-mesh): 3 s on one H100 GPU.", "r²SCAN relaxation (54 atoms, 54 k-points, 3 steps): 56 s on 4 vCPUs (Intel Xeon 6975P-C).", "r²SCAN DFPT electron–phonon coupling with its ground state, Boltzmann resistivity and Eliashberg equations, out of memory (54 atoms, 32 k-points, 4-point q-mesh): 2.5 h on 60 vCPUs (Intel Xeon).", "Together these used 151 vCPU-hours and 3 s of an H100."]}}